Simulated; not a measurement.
{"formula": "La5PdIn4", "space_group": "P4/mmm", "property": "relaxed structure and formation energy", "method": {"name": "r²SCAN", "program": "dft", "known_error": "On alloys and other crystals with few anions or none in our tests, it missed measured formation enthalpies by 0.05 eV per atom and volumes by 1.5% on average. Its competing phases and elements may have used any of our builds. Put on one zero, their energies agreed within 0.13 meV per atom in nine of ten, but about one magnetic run in fifty ended in another state."}, "notes": ["A learned potential took the relaxation's first steps, and DFT finished it. No distortion of lower symmetry was looked for, except any that an order of spins or orbitals brings, so the crystal may be unstable against one.", "The hull is built from a list of measured and predicted phases of these elements, in the same method. Most of those were relaxed by a learned potential and then loosely by DFT, which in a few left the potential's cell as it was.", "In our tests the cohesive energies of 22 transition metals missed by 0.4 eV per atom on average, and a compound carries its elements' errors in proportion.", "The states at the Fermi level are averaged over about 0.1 eV.", "A label such as La1 counts that element's sites, in the structure's order.", "The formation energy is relative to double hcp La, fcc Pd (ferromagnetic in r²SCAN, unlike the real metal; the moments lower that metal by about 10 meV per Pd atom) and tetragonal In.", "Our list of phases has no other structure of this formula, so none was compared."], "structure": {"cell": {"a": 3.702, "c": 21.559}, "sites": [["La", "1a", 0, 0, 0], ["La", "2g", 0, 0, 0.2083], ["La", "2g", 0, 0, 0.4175], ["Pd", "1d", 0.5, 0.5, 0.5], ["In", "2h", 0.5, 0.5, 0.104], ["In", "2h", 0.5, 0.5, 0.3118]], "relaxed_in": "r²SCAN", "before_relaxation": {"source": "a calculated one from the Alexandria database", "space_group": "P4/mmm", "cell": {"a": 3.731, "c": 21.243}, "sites": [["La", "1a", 0, 0, 0], ["La", "2g", 0, 0, 0.208], ["La", "2g", 0, 0, 0.4163], ["Pd", "1d", 0.5, 0.5, 0.5], ["In", "2h", 0.5, 0.5, 0.1037], ["In", "2h", 0.5, 0.5, 0.3115]]}}, "values": {"formation_energy_eV_per_atom": -0.658, "energy_above_hull_meV_per_atom": 48, "cohesive_energy_eV_per_atom": 3.99, "band_gap_eV": 0.0, "states_at_fermi_level_per_eV_per_atom": 0.72, "unenhanced_sommerfeld_coefficient_mJ_per_K2_per_mol_of_atoms": 1.71, "density_g_per_cm3": 7.08, "volume_Å3_per_atom": 29.55, "magnetic_order": "none", "dimensions_of_bonding": 3, "is_polar": false, "nearest_neighbours_Å": {"La–Pd": 3.17, "La–In": 3.44}, "neighbours": {"La1": "8 In at 3.45 Å and 4 La at 3.70 Å [cuboctahedron]", "La2": "8 In (4 at 3.44 and 4 at 3.45 Å) and 4 La at 3.70 Å [cuboctahedron]", "La3": "4 Pd at 3.17 Å, 4 In at 3.47 Å and 5 La (1 at 3.56 and 4 at 3.70 Å)", "Pd": "8 La at 3.17 Å [cube]", "In1": "8 La at 3.45 Å and 4 In at 3.70 Å [cuboctahedron]", "In2": "8 La (4 at 3.44 and 4 at 3.47 Å) and 4 In at 3.70 Å"}, "shortest_distances_of_other_pairs_Å": {"Pd–Pd": 3.7}, "lowest_mixture_of_other_formulas": [{"formula": "La11Pd4In9", "space_group": "Cmmm", "share_of_atoms": 0.6, "formation_energy_eV_per_atom": -0.775, "structure_is_from": "OQMD"}, {"formula": "LaIn", "space_group": "I4/mmm", "share_of_atoms": 0.2, "formation_energy_eV_per_atom": -0.66, "structure_is_from": "our own calculations"}, {"formula": "La5In3", "space_group": "I4/mcm", "share_of_atoms": 0.2, "formation_energy_eV_per_atom": -0.547, "structure_is_by_analogy": true}], "energy_above_that_mixture_meV_per_atom": 48}, "notes_on_the_results": {"notes": ["The relaxed crystal is itself among the listed phases, one from Alexandria.", "No lower state came from starting with parallel or opposed spins. The first, coarse run had moments, which died in the relaxation."]}, "run_times": {"relaxation_and_ground_state": ["The learned potential PET-MAD, first guess at the structure, which DFT may not use (10 atoms): 15 s on 4 vCPUs (AMD EPYC).", "r²SCAN single point, 9 runs (10 atoms): from 10 s (128 k-points, light settings) to 31 s (128 k-points, spin-polarised, light settings) on 4 vCPUs (AMD EPYC), summing to 3.0 min.", "r²SCAN single point, 4 runs (20 atoms, spin-polarised, light settings): from 15 s (64 k-points) to 32 s (98 k-points) on 16 vCPUs (AMD EPYC), summing to 93 s.", "r²SCAN relaxation, 2 runs (10 atoms, 128 k-points, spin-polarised, 6 steps): 44 to 48 s each on 16 vCPUs (AMD EPYC).", "r²SCAN single point with band energies (10 atoms, 144 k-points, bands at 96 k-points): 13 s on 16 vCPUs (AMD EPYC).", "Together these used 66 vCPU-minutes."]}}